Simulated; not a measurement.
{"formula": "La2NpTaN6", "space_group": "P2_1/c", "property": "electric field gradients and quadrupole couplings", "method": {"name": "r²SCAN", "program": "dft", "known_error": "In our tests on 74 crystals, 83 quadrupole couplings of various elements lay typically 10% from the measured ones, and within 25% four times in five, though small ones can be far off."}, "notes": ["The gradients are for atoms at rest. Vzz is the tensor's principal value of largest size. A coupling is the size of eQVzz/h, for the isotope's tabulated quadrupole moment Q (Stone, IAEA, INDC(NDS)-0833, 2021). A site's number counts its element's sites in the structure's order.", "Spin–orbit coupling is left out, which can move the gradients at and beside Np and Ta. In our tests it moved some heavy elements' by next to nothing, and Bi's in Bi₂Se₃ by over half.", "The remaining notes are on the crystal's structure and ground state.", "The ground state's two gaps alone don't show whether spin–orbit coupling has inverted the bands.", "With spin–orbit coupling a gap in r²SCAN is usually too narrow, unless the bands are inverted, so it needn't be nearer the real one than the gap without."], "caution": "Some of these results are doubtful; see the notes after them.", "structure": {"cell": {"a": 5.852, "b": 5.793, "c": 10.059, "beta": 125.46}, "sites": [["La", "4e", 0.2566, 0.0206, 0.751], ["Np", "2a", 0, 0, 0], ["Ta", "2d", 0.5, 0, 0.5], ["N", "4e", 0.1713, 0.0093, 0.2511], ["N", "4e", 0.2721, 0.7229, 0.0439], ["N", "4e", 0.3177, 0.2219, 0.0411]], "relaxed_in": "r²SCAN", "starting_structure": "a calculated one from the Alexandria database"}, "values": {"sites": {"La": {"Vzz_1e21_V_per_m2": -10.2, "asymmetry": 0.25, "isotope": "139La", "quadrupole_coupling_size_MHz": 50.9, "highest_NQR_line_MHz": 10.8}, "Np": {"Vzz_1e21_V_per_m2": null}, "Ta": {"Vzz_1e21_V_per_m2": -6.02, "asymmetry": 0.79, "isotope": "181Ta", "quadrupole_coupling_size_MHz": 462, "highest_NQR_line_MHz": 92.4}, "N1": {"Vzz_1e21_V_per_m2": 0.99, "asymmetry": 0.94, "Vzz_axis": "along b", "isotope": "14N", "quadrupole_coupling_size_MHz": 0.491, "highest_NQR_line_MHz": 0.483}, "N2": {"Vzz_1e21_V_per_m2": -1.17, "asymmetry": 0.79, "Vzz_axis": "towards a neighbouring Ta", "isotope": "14N", "quadrupole_coupling_size_MHz": 0.58, "highest_NQR_line_MHz": 0.549}, "N3": {"Vzz_1e21_V_per_m2": -0.93, "asymmetry": 0.88, "Vzz_axis": "at 35° to its shortest bond (to Np)", "isotope": "14N", "quadrupole_coupling_size_MHz": 0.46, "highest_NQR_line_MHz": 0.446}}}, "ground_state": {"method": "r²SCAN", "program": "dft", "energy_above_hull_meV_per_atom": 58, "magnetic_order": "none"}, "notes_on_the_results": {"notes": ["In 10²¹ V/m², Vzz comes out as −14.3 (asymmetry 0.94) at Np. That isn't given as a value, since the f shell may be partly filled, and this calculation can't be relied on for which of its orbitals are filled.", "By Löwdin's projections, N1's p orbital along the axis of Vzz holds 1.35 electrons, and the two across it 1.34 each on average; N2's p orbital along the axis of Vzz holds 1.36 electrons, and the two across it 1.34 each on average; N3's p orbital along the axis of Vzz holds 1.35 electrons, and the two across it 1.34 each on average. These counts move charge from anions to cations, so they compare only between sites with like neighbours, and to about 0.03 electron. In our tests an imbalance of under 0.2 electron followed the gradient poorly.", "Where the asymmetry is near 1, Vzz's sign and axis say little.", "The remaining notes are on the crystal's structure and ground state.", "At its size, the gap in r²SCAN is typically 20 to 40% too narrow, by our tests, and can be under half the real one."]}, "run_times": {"this_property": ["r²SCAN single point with electric field gradients (20 atoms, 150 k-points): 8 s on 16 vCPUs (AMD EPYC).", "r²SCAN single point (20 atoms, 150 k-points): 11 s on 16 vCPUs (AMD EPYC).", "Together these used 5.1 vCPU-minutes."]}}